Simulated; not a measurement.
{"material": "amorphous SiO₂/largely crystalline HfO₂ with an oxide layer of 75% In and 25% Ho", "family": "dipole layers between amorphous silica and largely crystalline hafnia", "design": {"dopant": "Ho", "codopant": "In", "share": 75}, "added_cations_1e14_per_cm2": {"Ho": 1.81, "In": 5.44}, "method": "Learned potentials made this structure. NEP89 quenched the two films, and PET-MAD relaxed them, and then, with every mass set to 25 u, melted the middle of the stack at 5000 K, held it at 3200 K for 4.5 ps, cooled it to 1400 K in 9 ps and then to 100 K, and relaxed it. r²SCAN in our DFT code at 500 eV (PAW, Γ point, dipole correction) then relaxed it for up to 12 steps, towards 0.12 eV/Å. Atoms tagged 0 stayed where the potentials put them, and those tagged 2 moved as one body. The undoped stacks' and crystalline oxides' values were calculated beforehand in our DFT code, with the same PAW files. A threshold shift is the vacuum step of a blank, which is the same stack with a layer of HfO₂, less this stack's. The learned potential is poor for open 4f shells, so it melted Y in place of Ho, and only the DFT relaxation tells the two apart. There Ho is trivalent, with its 4f electrons held in the core, so their levels are left out of the gap.", "check_against_measurements": "This method missed its check: for six elements, differences between mean shifts were 0.32 V off, where 0.25 was allowed and predicting no change gives 0.44. That supports a large change's direction, and not its size. The other quantities are unchecked. No measured shift was compared for Ho. No measured shift was compared for In.", "limits": "There is no silicon channel, gate metal or fixed charge, and the layer was put at the interface by hand. The potentials have no explicit long-range electrostatics. PET-MAD's energies favour large dipoles more than r²SCAN's do, so it probably exaggerates differences between layers. The slab's free faces can set its gap. The melt's height is fixed by an assumed volume for each oxide, which the added thickness mostly repeats.", "note": "This is one small glass. Its step scatters from glass to glass by 0.6 to 1.2 V, depending on the layer, so only the mean of many is a prediction. A state's shares are as our DFT code divides it among the atoms, and another division would give other shares.", "caution": "Some of these results are doubtful; see the notes after them.", "zero_of_the_shifts": "The blank only adds HfO₂ to HfO₂, which should shift nothing, yet its vacuum step lies 0.26 ± 0.05 V from that of the stack with no layer, for an unknown cause. So the zero of these shifts is unsure by about that much, and those from the blank were mostly more negative than the measured ones. This layer's mean shift is negative from the blank and positive from the stack with no layer, so the calculation doesn't show which way it moves a threshold.", "threshold_shift_of_all_cells_V": {"mean": -0.193, "standard_error": 0.067, "cells": 126, "mean_from_the_stack_with_no_layer": 0.059}, "r2SCAN": {"vacuum_step_hafnia_less_silica_eV": -1.328, "slab_gap_eV": 2.924, "highest_filled_state_shares": {"O": 0.95, "Si": 0.0, "Hf": 0.05, "In": 0.0, "Ho": 0.0}, "lowest_empty_state_shares": {"O": 0.54, "Si": 0.01, "Hf": 0.09, "In": 0.35, "Ho": 0.02}, "threshold_shift_V": -0.347, "largest_force_left_eV_per_angstrom": 1.267, "dopants": {"Ho": {"effective_coordination_number": 4.83, "oxygen_bond_angstrom": 2.202, "share_of_its_oxygens_on_Si": 0.33, "share_of_its_oxygens_on_Hf": 0.56}, "In": {"effective_coordination_number": 4.67, "oxygen_bond_angstrom": 2.131, "share_of_its_oxygens_on_Si": 0.16, "share_of_its_oxygens_on_Hf": 0.84}}, "Si_O_Si_bridges": 44, "oxygens_on_one_Si": 8, "O_O_bonds": 0}, "structure_from_the_learned_potentials": {"cell_angstrom": [10.5, 10.5, 29.0], "elements": "O O O Si O O O Si Si Si O O O O Si O O O O O O O O O O Si Si O O O Si Si O Si O O Si O O O Si Si Si O Si O O Si O O O O O O O O Si O Si O O Si Si O Si O Si Si O Si O O O Hf O O Hf O O Hf O O O Hf O O Hf Hf Hf O O Hf Hf O O O Hf Hf O O O O O O O Hf O Hf Hf Hf O O O O O O O Hf O O Hf O O Hf O Hf O O O Hf Hf O Hf O O O O O O O O Hf Hf O O O O O In In In Ho In O O In O O O In O O Ho O", "tags": "10011101101011011000001010011010111000100000101001110010001011000011011122122111111212222111221121222212211112121222111122112111111121211222212111111111111111111111", "positions_angstrom": [[9.366, 8.904, 13.466], [8.244, 7.063, 5.084], [1.873, 1.411, 6.903], [3.053, 4.022, 11.966], [3.292, 5.61, 12.351], [2.248, 6.356, 10.135], [1.326, 9.439, 7.172], [7.378, 6.476, 10.98], [9.681, 2.659, 9.515], [7.905, 9.722, 8.379], [7.437, 4.776, 11.554], [9.821, 8.393, 6.362], [8.681, 7.596, 11.057], [10.412, 1.325, 13.245], [4.308, 3.884, 6.292], [4.141, 3.075, 12.699], [5.782, 3.368, 9.933], [9.495, 9.501, 8.709], [7.973, 9.884, 5.169], [5.726, 4.216, 5.569], [7.394, 2.097, 5.436], [3.8, 10.243, 7.398], [1.897, 0.216, 11.784], [7.485, 3.846, 7.486], [7.532, 5.911, 9.371], [7.238, 3.66, 5.873], [0.405, 1.994, 6.653], [0.189, 1.974, 10.606], [7.139, 6.786, 12.809], [1.698, 5.361, 7.639], [2.96, 9.639, 11.12], [2.68, 9.256, 8.02], [3.258, 3.841, 10.362], [0.338, 0.793, 11.729], [8.188, 2.385, 10.149], [7.784, 0.582, 7.499], [1.443, 4.853, 6.109], [3.001, 4.612, 5.598], [6.137, 3.931, 14.167], [8.394, 4.509, 5.094], [8.338, 4.94, 8.344], [3.43, 1.327, 7.293], [1.965, 6.646, 8.578], [0.536, 7.417, 8.635], [6.079, 9.132, 10.846], [4.382, 4.26, 7.896], [9.545, 4.257, 9.256], [0.031, 8.687, 7.765], [7.431, 8.528, 7.341], [2.468, 9.612, 9.584], [4.626, 9.842, 11.137], [7.129, 9.443, 12.158], [0.649, 3.451, 6.016], [0.347, 5.81, 5.305], [6.897, 9.82, 9.63], [4.195, 2.248, 6.205], [9.213, 5.822, 5.62], [9.158, 5.789, 7.247], [7.049, 3.262, 10.922], [9.852, 1.128, 5.772], [2.81, 8.235, 11.907], [5.552, 2.681, 13.356], [8.248, 0.815, 5.945], [3.086, 7.684, 7.96], [8.273, 8.459, 5.926], [10.147, 2.132, 8.048], [2.246, 6.712, 11.728], [4.317, 3.359, 9.255], [3.798, 1.894, 8.765], [8.798, 8.96, 11.938], [0.835, 6.625, 12.491], [6.044, 7.518, 10.698], [9.153, 0.95, 21.64], [5.229, 9.786, 22.341], [2.501, 3.463, 18.709], [3.956, 2.644, 23.538], [5.428, 6.107, 22.028], [5.084, 9.48, 20.09], [9.642, 7.87, 21.004], [0.474, 3.956, 18.936], [6.075, 9.748, 17.598], [0.655, 5.233, 17.238], [8.641, 7.308, 15.447], [2.849, 7.669, 23.285], [5.177, 2.341, 19.868], [1.061, 4.32, 21.845], [5.322, 2.573, 21.998], [7.783, 0.907, 23.176], [0.391, 6.316, 21.828], [9.431, 10.295, 16.876], [10.245, 5.732, 19.837], [6.255, 0.533, 19.209], [2.609, 4.322, 23.148], [3.41, 9.624, 23.733], [8.887, 3.854, 21.346], [7.252, 6.718, 21.025], [10.49, 2.518, 22.105], [9.688, 0.888, 18.686], [6.028, 8.055, 22.83], [6.877, 5.894, 23.526], [3.815, 4.227, 21.503], [6.343, 4.292, 21.621], [5.401, 1.41, 14.324], [8.743, 9.428, 23.139], [1.154, 8.264, 22.375], [7.385, 5.402, 14.263], [2.09, 3.439, 15.456], [5.354, 0.304, 15.937], [9.227, 5.907, 16.848], [8.004, 7.528, 22.7], [7.923, 1.851, 18.797], [9.152, 2.576, 23.658], [9.003, 4.2, 18.174], [1.478, 2.652, 23.71], [1.579, 6.078, 23.589], [1.133, 0.661, 22.17], [1.882, 7.278, 15.504], [0.478, 7.868, 19.197], [3.304, 0.311, 16.592], [4.765, 6.127, 19.843], [10.24, 9.757, 21.577], [3.882, 7.697, 21.627], [4.152, 4.831, 17.288], [4.386, 4.137, 19.343], [6.166, 10.464, 23.916], [7.424, 3.042, 17.203], [8.074, 9.881, 19.116], [0.106, 2.306, 20.006], [0.239, 9.878, 19.642], [3.77, 7.878, 19.57], [7.972, 8.879, 17.333], [2.195, 8.684, 18.297], [7.915, 4.22, 23.023], [5.954, 6.598, 15.139], [6.446, 0.845, 21.612], [1.969, 6.906, 20.138], [9.583, 5.133, 14.596], [6.676, 2.659, 23.506], [9.307, 5.953, 23.036], [3.832, 0.847, 21.662], [4.034, 5.935, 23.547], [3.064, 8.657, 16.43], [2.708, 1.043, 23.309], [5.791, 1.778, 17.295], [9.895, 7.711, 17.611], [7.492, 4.883, 16.262], [0.356, 2.132, 17.524], [1.579, 3.641, 12.446], [2.363, 2.097, 17.045], [2.47, 5.343, 16.26], [6.281, 8.312, 14.044], [8.985, 0.401, 14.832], [10.387, 7.177, 14.174], [6.352, 4.403, 18.604], [8.429, 2.285, 15.647], [7.967, 5.144, 19.861], [6.652, 2.334, 12.198], [7.59, 6.927, 17.961], [4.506, 9.099, 15.038], [5.822, 6.093, 17.193], [4.302, 7.59, 17.523], [7.164, 9.762, 15.329], [0.387, 3.372, 14.08], [9.725, 10.142, 11.313]]}, "structure_after_r2SCAN": {"cell_angstrom": [10.5, 10.5, 29.0], "elements": "O O O Si O O O Si Si Si O O O O Si O O O O O O O O O O Si Si O O O Si Si O Si O O Si O O O Si Si Si O Si O O Si O O O O O O O O Si O Si O O Si Si O Si O Si Si O Si O O O Hf O O Hf O O Hf O O O Hf O O Hf Hf Hf O O Hf Hf O O O Hf Hf O O O O O O O Hf O Hf Hf Hf O O O O O O O Hf O O Hf O O Hf O Hf O O O Hf Hf O Hf O O O O O O O O Hf Hf O O O O O In In In Ho In O O In O O O In O O Ho O", "tags": "10011101101011011000001010011010111000100000101001110010001011000011011122122111111212222111221121222212211112121222111122112111111121211222212111111111111111111111", "positions_angstrom": [[9.574, 8.727, 13.159], [8.244, 7.063, 5.084], [1.873, 1.411, 6.903], [3.106, 3.97, 12.01], [3.353, 5.578, 12.327], [2.427, 6.308, 10.057], [1.326, 9.439, 7.172], [7.59, 6.74, 10.812], [9.68, 2.597, 9.514], [7.905, 9.722, 8.379], [7.425, 3.997, 11.709], [9.821, 8.393, 6.362], [8.769, 7.849, 10.665], [10.603, 1.18, 13.169], [4.308, 3.884, 6.292], [4.271, 3.099, 12.711], [5.854, 3.212, 9.739], [9.495, 9.501, 8.709], [7.973, 9.884, 5.169], [5.726, 4.216, 5.569], [7.394, 2.097, 5.436], [3.8, 10.243, 7.398], [2.074, 0.278, 11.718], [7.485, 3.846, 7.486], [7.544, 5.808, 9.5], [7.238, 3.66, 5.873], [0.405, 1.994, 6.653], [0.308, 2.084, 10.585], [7.746, 6.355, 12.366], [1.698, 5.361, 7.639], [3.047, 9.614, 11.099], [2.68, 9.256, 8.02], [3.329, 3.79, 10.407], [0.532, 0.856, 11.635], [8.236, 2.028, 10.042], [7.784, 0.582, 7.499], [1.443, 4.853, 6.109], [3.001, 4.612, 5.598], [6.461, 2.932, 14.069], [8.394, 4.509, 5.094], [8.338, 4.94, 8.344], [3.43, 1.327, 7.293], [1.965, 6.646, 8.578], [0.536, 7.417, 8.635], [6.169, 9.235, 10.9], [4.382, 4.26, 7.896], [9.453, 4.192, 9.302], [0.031, 8.687, 7.765], [7.431, 8.528, 7.341], [2.501, 9.588, 9.585], [4.685, 9.828, 11.131], [7.351, 9.447, 12.085], [0.649, 3.451, 6.016], [0.347, 5.81, 5.305], [6.878, 9.851, 9.596], [4.195, 2.248, 6.205], [9.213, 5.822, 5.62], [9.158, 5.789, 7.247], [6.977, 2.724, 10.803], [9.852, 1.128, 5.772], [2.852, 8.21, 11.876], [5.451, 2.116, 13.12], [8.248, 0.815, 5.945], [3.086, 7.684, 7.96], [8.273, 8.459, 5.926], [10.147, 2.132, 8.048], [2.356, 6.671, 11.635], [4.34, 3.337, 9.244], [3.798, 1.894, 8.765], [8.975, 9.065, 11.702], [0.838, 6.554, 12.11], [6.172, 7.6, 10.805], [9.379, 0.296, 21.132], [5.456, 9.133, 21.833], [2.699, 2.86, 18.242], [4.182, 1.99, 23.03], [5.655, 5.454, 21.52], [5.332, 8.815, 19.626], [9.882, 7.21, 20.492], [0.67, 3.319, 18.326], [6.33, 9.262, 17.166], [0.753, 4.403, 16.422], [8.62, 7.055, 15.079], [3.075, 7.016, 22.776], [5.41, 1.698, 19.364], [1.287, 3.666, 21.337], [5.549, 1.92, 21.49], [8.009, 0.254, 22.668], [0.618, 5.663, 21.32], [9.691, 9.664, 16.527], [10.538, 5.082, 19.262], [6.478, -0.096, 18.832], [2.835, 3.669, 22.639], [3.636, 8.971, 23.225], [9.103, 3.212, 20.836], [7.477, 6.071, 20.509], [10.717, 1.865, 21.597], [9.873, 0.295, 18.263], [6.254, 7.402, 22.322], [7.104, 5.241, 23.017], [4.041, 3.574, 20.994], [6.569, 3.639, 21.113], [4.985, 0.813, 13.886], [8.969, 8.775, 22.63], [1.381, 7.611, 21.867], [7.452, 4.622, 13.634], [2.486, 2.726, 15.097], [5.485, -0.23, 15.432], [9.33, 5.323, 16.342], [8.23, 6.875, 22.191], [8.069, 1.213, 18.165], [9.378, 1.924, 23.15], [9.156, 3.648, 17.652], [1.704, 1.999, 23.202], [1.805, 5.425, 23.081], [1.359, 0.008, 21.662], [2.161, 6.65, 15.051], [0.73, 7.242, 18.684], [3.484, -0.415, 16.195], [4.976, 5.469, 19.369], [10.466, 9.104, 21.068], [4.109, 7.044, 21.118], [4.328, 4.306, 16.84], [4.594, 3.514, 18.836], [6.393, 9.811, 23.408], [7.484, 2.482, 16.642], [8.31, 9.287, 18.776], [0.31, 1.72, 19.472], [0.476, 9.252, 19.138], [4.0, 7.228, 19.078], [8.162, 8.327, 16.955], [2.45, 7.972, 17.805], [8.141, 3.567, 22.515], [6.078, 5.877, 14.394], [6.672, 0.192, 21.103], [2.188, 6.276, 19.676], [9.596, 4.797, 14.19], [6.903, 2.006, 22.998], [9.534, 5.3, 22.527], [4.059, 0.194, 21.154], [4.26, 5.282, 23.039], [3.349, 8.001, 15.935], [2.934, 0.39, 22.801], [5.805, 1.349, 16.648], [10.15, 7.026, 17.095], [7.61, 4.361, 15.743], [0.578, 1.488, 16.978], [1.684, 3.639, 12.642], [2.655, 1.404, 16.649], [2.73, 4.708, 15.644], [6.818, 7.745, 13.867], [9.283, -0.01, 14.612], [10.301, 6.811, 13.751], [6.547, 3.791, 18.1], [8.849, 1.928, 15.288], [8.171, 4.5, 19.351], [6.291, 1.611, 11.787], [7.761, 6.359, 17.493], [4.88, 8.433, 14.664], [6.013, 5.505, 16.623], [4.633, 7.016, 17.078], [7.378, 9.508, 14.927], [0.479, 2.995, 14.3], [9.907, 10.245, 11.154]]}, "notes_on_the_results": {"known_limit": "Where our DFT code holds a lanthanide's 4f shell in the core, it uses pslibrary's PAW files with an added f projector. That projector was set by agreement with VASP, so a repeat in VASP isn't wholly independent. "}, "run_times": ["melt and quench of 2 cells with the learned potential PET-MAD, 64 runs (164 atoms): 1,989 to 6,169 s each on 4 vCPUs (AMD EPYC, Intel Xeon).", "r²SCAN relaxation in our DFT code, 128 runs (164 atoms): 141 to 1,187 s each on 16 vCPUs (AMD EPYC, Intel Xeon).", "HSE06 single point in our DFT code, 4 runs (164 atoms): 423 to 1,317 s each on 16 vCPUs (AMD EPYC, Intel Xeon)."]}